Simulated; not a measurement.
{"formula": "K2HgSe", "space_group": "Fm-3m", "property": "Bader charges", "method": {"name": "r²SCAN+rVV10, with Bader's analysis of the density", "program": "our DFT code", "known_error": "In our tests on over 100 crystals, our DFT code's and VASP's mean charges of an element differed by 0.01 e in the median, and by about 0.3 e at most, in perchlorates, where our DFT code's match a calculation with all the electrons."}, "notes": ["A Bader charge is not an oxidation state: in a salt it's usually smaller, and in an alloy it also counts how the atoms share the space.", "Our own script averages the atoms' charges, and gives any maximum of the density on a bond between two like atoms of a non-metal or metalloid to those atoms.", "The values leave out spin–orbit coupling.", "The remaining notes are on the crystal's structure and ground state.", "The gap in r²SCAN+rVV10 is typically 20 to 30% too narrow, by our tests.", "With spin–orbit coupling a gap in r²SCAN+rVV10 is usually too narrow, so it needn't be nearer the real one than the gap without."], "structure": {"cell": {"a": 7.853}, "sites": [["K", "8c", 0.25, 0.25, 0.25], ["Hg", "4a", 0, 0, 0], ["Se", "4b", 0.5, 0.5, 0.5]], "relaxed_in": "r²SCAN+rVV10", "starting_structure": "a calculated one from the Alexandria database"}, "values": {"mean_charges_e": {"K": 0.77, "Hg": -0.2, "Se": -1.35}, "mean_basin_volumes_Å3": {"K": 20.5, "Hg": 36.7, "Se": 43.3}}, "ground_state": {"method": "r²SCAN+rVV10", "program": "our DFT code", "energy_above_hull_meV_per_atom": 42, "magnetic_order": "none"}, "run_times": {"this_property": ["Our DFT code, r²SCAN+rVV10 single point with Bader charges (4 atoms, 7×7×7 k-mesh): 10 s on 4 vCPUs (Intel Xeon)."]}}